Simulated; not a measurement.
{"formula": "BaCo2Si2", "space_group": "I4/mmm", "property": "optical response and colour of a metal", "method": {"name": "r²SCAN", "program": "dft", "known_error": "In our tests on 21 metals, its reflectance near 633 nm missed the measured one by 4 percentage points in the median, but by 19 to 28 in copper, TiN and AuAl₂, and in an earlier test by 38 in VN."}, "notes": ["The spectrum is that of independent particles, without local fields or spin–orbit coupling. The free electrons' damping isn't calculated, but taken as 0.1 eV. The transitions between bands are smeared by 0.1 eV, and their lifetimes, which would smooth peaks and dips, are left out.", "A reflectance is a flat surface's at normal incidence, and the colour is that of its mirror reflection in daylight. They and ε are means over polarisations. The film is free-standing and has that mean ε, and the sunlight is AM1.5G. The sphere is far smaller than the wavelength, and a value for a range is a mean over photon energy. The dip is the lowest clear local minimum from 390 to 750 nm, and its place is only rough.", "The lowest plasmon is taken as the first energy at which ε₁ rises through zero with an ε₂ under 2, or under 5 if that zero is sharp. The strongest peak of energy loss can lie far higher. Over 8 eV ε₁ often grazes zero, so the plasmon can be many eV wide, and another zero could have counted. Its energy hasn't been tested against measurement.", "The remaining notes are on the crystal's structure and ground state.", "r²SCAN puts the magnetic metals Cr, Fe and Co too low in energy beside many of their compounds, so one that has been made can seem unstable, most of all where that element is among its competing phases."], "values": {"unscreened_plasma_energy_of_free_electrons_eV": 3.01, "least_unscreened_plasma_energy_over_polarisations_eV": 2.68, "polarisation_of_plasmon_and_onset": "along c", "lowest_plasmon_eV": 12.81, "interband_onset_eV": null, "reflectance_percent": {"450 nm": 41, "550 nm": 38, "633 nm": 41, "650 nm": 45}, "permittivity_at_633_nm": {"ε1": 0.28, "ε2": 10}, "dip_in_reflectance": {"wavelength_nm": 520, "reflectance_percent": 36}, "interband_ε2": {"0.5 eV": 31, "0.75 eV": 26, "1 eV": 22, "1.25 eV": 26, "1.5 eV": 20, "2 eV": 10, "3 eV": 12, "5 eV": 6.2}, "colour_CIELAB": {"L*": 68, "a*": 4, "b*": -2, "C*": 5}, "sunlight_absorbed_by_an_opaque_piece_percent": 51, "daylight_through_a_10_nm_film_percent": 41, "width_of_hyperbolic_range_eV": 0.0, "absorption_of_a_small_sphere_in_water_um2_per_um3": {"400 to 700 nm": 19, "700 to 1350 nm": 6.9}, "mean_interband_ε2_from_800_to_2500_nm": 25}, "structure": {"cell": {"a": 3.899, "c": 12.283}, "sites": [["Ba", "2a", 0, 0, 0], ["Co", "4d", 0, 0.5, 0.25], ["Si", "4e", 0, 0, 0.3376]], "relaxed_in": "r²SCAN", "starting_structure": "a calculated one from the Open Quantum Materials Database"}, "ground_state": {"method": "r²SCAN", "program": "dft", "energy_above_hull_meV_per_atom": 24, "magnetic_order": "none"}, "notes_on_the_results": {"notes": ["The free electrons' plasma energy is 3.01 eV (2.7 across c and 3.6 along c). The plasmon is given for light polarised along c, where the crystal conducts best. That polarisation's ε₁ first rises through zero at 1.95 eV, but with an ε₂ of 6.5 that is too damped to count as a plasmon. The lowest zero that is sharp, or has little loss, is the plasmon at 12.81 eV.", "Up to 8 eV, the mean ε₂ of the transitions between bands has 5 peaks, of which the lowest in energy and the most prominent are 32 at 0.5 eV, 27 at 1.2 eV, 13 at 2.7 eV and 7.5 at 4.7 eV. For light polarised along c, the ε₂ of the transitions between bands is already over 1 at 0.3 eV, the lowest energy that is looked at, so no onset is given. A clear window, in which it stays under 1 just above the plasmon, is looked for only where the plasmon lies under 5 eV.", "At 633 nm, depending on the polarisation, it reflects 44% across c and 35% along c, a contrast of 10 points by the unrounded values.", "The absorption of a small sphere of it in water has no strong, clear peak between 0.5 and 5 eV, but rises to 74 μm² per μm³ by 5 eV. The sphere's plasmon needs ε₁ near −3.5 and a small ε₂.", "From 3.09 eV to 4.54 eV, ε₁ is negative for one polarisation and positive for another, and that is the widest of several such stretches. But to count as hyperbolic it has to be larger in size than ε₂ in both, and no such range is 0.05 eV wide. Within that stretch it comes nearest at 3.64 eV, where ε is −3.4 + 8.5i across c and 3.8 + 6.7i along c."]}, "run_times": {"this_property": ["r²SCAN single point with independent-particle optics (5 atoms, 800 k-points, 400-point k-mesh for the optics, 70 bands, k·p interpolation between the k-points): 40 s on 4 vCPUs (AMD EPYC)."]}}